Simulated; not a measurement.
{"formula": "TlBi2NiO6", "space_group": "R3", "property": "electric field gradients and quadrupole couplings", "method": {"name": "r²SCAN+U (U = 2.4 eV on Ni)", "program": "our DFT code", "known_error": "In our tests on 74 crystals, none a known magnet or with a U, 83 quadrupole couplings lay typically 10% from the measured ones, but small ones can be far off, and in four salts with nearly degenerate d orbitals Fe's Mössbauer splittings were mostly 1.6 to 3 times too large."}, "notes": ["The gradients are for atoms at rest. Vzz is the tensor's principal value of largest size. A coupling is the size of eQVzz/h, for the isotope's tabulated quadrupole moment Q (Stone, IAEA, INDC(NDS)-0833, 2021, and for Bi arXiv:2503.19488). A site's number counts its element's sites in the structure's order. The gradients are calculated with harder PAW data than usual, which can change the gradients at elements other than Bi by about a tenth.", "Spin–orbit coupling is left out, which can move the gradients at and beside Tl and Bi. In our tests it moved some heavy elements' by next to nothing, and Bi's in Bi₂Se₃ by over half.", "The gradient at Ni is less sure than the known error says. In our repeats of gradients over 0.3 × 10²¹ V/m² that passed our other checks, our DFT code's and VASP's sizes differed by over a quarter at 17 of 48 sites of Ni and 12 of 44 of Ir, against 4% of all others.", "The gradients are those of the magnetic state, whose order, uneven filling of the orbitals or slight distortion can give a site a gradient or an asymmetry that the structure's symmetry forbids. Where it makes a site's atoms differ, the largest is given. An NQR line leaves out the hyperfine field of that order, which would split it.", "The remaining notes are on the crystal's structure and ground state.", "In our tests on oxides of divalent Mn or Ni, the gap in r²SCAN with a U was mostly too narrow, by up to 1.8 eV.", "r²SCAN+U can choose the wrong magnetic order, or give one to a crystal that really has none."], "caution": "The crystal's structure or ground state is in some doubt; see the notes after the results.", "values": {"sites": {"Tl": {"Vzz_1e21_V_per_m2": 15.3, "asymmetry": 0.0}, "Bi1": {"Vzz_1e21_V_per_m2": -8.1, "asymmetry": 0.0, "Vzz_axis": "along c", "isotope": "209Bi", "quadrupole_coupling_size_MHz": 82.6, "highest_NQR_line_MHz": 13.8}, "Bi2": {"Vzz_1e21_V_per_m2": -0.33, "asymmetry": 0.0, "Vzz_axis": "along c", "isotope": "209Bi", "quadrupole_coupling_size_MHz": 3.41, "highest_NQR_line_MHz": 0.569}, "Ni": {"Vzz_1e21_V_per_m2": -0.165, "asymmetry": 0.0, "isotope": "61Ni", "quadrupole_coupling_size_MHz": 0.648, "highest_NQR_line_MHz": 0.324}, "O1": {"Vzz_1e21_V_per_m2": -5.67, "asymmetry": 0.49, "isotope": "17O", "quadrupole_coupling_size_MHz": 3.51, "highest_NQR_line_MHz": 1.01}, "O2": {"Vzz_1e21_V_per_m2": -3.75, "asymmetry": 0.74, "isotope": "17O", "quadrupole_coupling_size_MHz": 2.32, "highest_NQR_line_MHz": 0.641}}}, "structure": {"cell": {"a": 5.719, "c": 14.714}, "sites": [["Tl", "3a", 0, 0, 0], ["Bi", "3a", 0, 0, 0.2169], ["Bi", "3a", 0, 0, 0.7295], ["Ni", "3a", 0, 0, 0.5139], ["O", "9b", 0.0135, 0.2838, 0.6101], ["O", "9b", 0.0189, 0.6177, 0.7831]], "relaxed_in": "r²SCAN+U (U = 2.4 eV on Ni)", "starting_structure": "a calculated one from the Alexandria database"}, "ground_state": {"method": "r²SCAN+U", "program": "our DFT code", "energy_above_hull_meV_per_atom": 97, "magnetic_order": "ferromagnetic"}, "notes_on_the_results": {"notes": ["By Löwdin's projections, Bi1's p orbital along the axis of Vzz holds 0.57 electrons, and the two across it 0.55 each on average; Bi2's p orbital along the axis of Vzz holds 0.54 electrons, and the two across it 0.53 each on average. These counts move charge from anions to cations, so they compare only between sites with like neighbours, and to about 0.03 electron. In our tests an imbalance of under 0.2 electron followed the gradient poorly.", "The remaining notes are on the crystal's structure and ground state.", "The electrons with a U may settle in several states, and this is the lowest that a search found in this cell."]}, "run_times": {"this_property": ["Our DFT code, r²SCAN+U single point with electric field gradients (10 atoms, 392 k-points, spin-polarised, 800 eV cutoff): 68 s on 16 vCPUs (Intel Xeon).", "Our DFT code, r²SCAN+U single point (10 atoms, 392 k-points, spin-polarised): 49 s on 16 vCPUs (Intel Xeon).", "Together these used 31 vCPU-minutes."]}}